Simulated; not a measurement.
{"formula": "MgTiAu2", "space_group": "Pmmm", "property": "Mössbauer parameters", "of": {"nucleus": "197Au"}, "method": {"name": "r²SCAN", "program": "dft", "known_error": "Those of linear gold(I) were 11 to 38% too small, and those of square-planar gold(III) up to 1.9 mm/s off, most of all where the measured one is near zero. These runs use the DFT code's usual PAW data, as the ground state did."}, "notes": ["The hyperfine field rests on the calculated magnetic order, leaves out its orbital and dipolar parts, which can be as large, and isn't given as a value. It has hardly been tested at this nucleus, and may be several times off.", "Spin–orbit coupling is left out, which can move the gradients at and beside Au. In our tests it moved some heavy elements' by next to nothing, and Bi's in Bi₂Se₃ by over half.", "The gradients are those of the magnetic state, whose order, uneven filling of the orbitals or slight distortion can give a site a gradient or an asymmetry that the structure's symmetry forbids.", "Where the asymmetry is near 1, the signs and Vzz's axis say little.", "The line was fitted to shifts from −1.47 to +2.45 mm/s, so one outside that range may be further off.", "The remaining notes are on the crystal's structure and ground state.", "r²SCAN can give a metal moments that are too large, or that the real one lacks, and can choose the wrong order."], "caution": "Some of these results are doubtful; see the notes after them.", "structure": {"cell": {"a": 3.1, "b": 6.357, "c": 6.989}, "sites": [["Mg", "2m", 0, 0.2345, 0], ["Ti", "2n", 0, 0.279, 0.5], ["Au", "2s", 0.5, 0, 0.2782], ["Au", "2t", 0.5, 0.5, 0.2302]], "relaxed_in": "r²SCAN", "starting_structure": "a calculated one from the Alexandria database"}, "values": {"sites": {"Au1": {"isomer_shift_mm_per_s": null, "quadrupole_splitting_mm_per_s": -0.29, "Vzz_1e21_V_per_m2": -2.42, "asymmetry": 0.97, "Vzz_axis": "along a (towards a neighbouring Au)", "contact_hyperfine_field_T": null}, "Au2": {"isomer_shift_mm_per_s": null, "quadrupole_splitting_mm_per_s": -1.16, "Vzz_1e21_V_per_m2": -10.9, "asymmetry": 0.07, "Vzz_axis": "along c", "contact_hyperfine_field_T": null}}}, "ground_state": {"method": "r²SCAN", "program": "dft", "energy_above_hull_meV_per_atom": 22, "magnetic_order": "ferromagnetic", "kind_of_order_is_decided_in_this_method": false}, "notes_on_the_results": {"notes": ["The parameters are for atoms at rest. Velocities are for the γ ray of 77.3 keV. The splitting has the sign of eQVzz, for the ground level's tabulated quadrupole moment Q of +547 mb (Stone, IAEA, INDC(NDS)-0833, 2021). A site's number counts its element's sites in the structure's order.", "At Au1 the isomer shift comes out as +4.54 mm/s.", "At Au1, a coarser mesh of k-points changes the quadrupole splitting by 0.02 mm/s.", "At Au1 the calculation gives a contact hyperfine field of −35.0 T, counted as positive along the crystal's net spin moment.", "At Au2 the isomer shift comes out as +4.63 mm/s.", "At Au2 the calculation gives a contact hyperfine field of −54.0 T, counted as positive along the crystal's net spin moment.", "By Löwdin's projections in the DFT code, Au1's d orbitals hold 9.70 electrons, and dxy + dx²−y² − (dxz + dyz)/2 − dz² is −0.01, with z along the axis of Vzz; Au2's d orbitals hold 9.70 electrons, and dxy + dx²−y² − (dxz + dyz)/2 − dz² is +0.02, with z along the axis of Vzz. These counts move charge from anions to cations, so they compare only between sites with like neighbours, and to about 0.03 electron. A positive imbalance makes Vzz more positive, but uneven p orbitals, which aren't counted, often outweigh it.", "The isomer shift is against a source in Pt, from the density at the nucleus by a straight line that is fitted to the measured shifts of 12 sites. It misses those by nearly a fifth of their range, so the shift isn't given as a value.", "The remaining notes are on the crystal's structure and ground state.", "The crystal's relaxation began in space group P4/mmm with 4 atoms in the primitive cell, and didn't keep that symmetry.", "The magnetic order is undecided, since the lowest states are too close to rank with confidence."]}, "run_times": {"this_property": ["r²SCAN single point with electric field gradients (16 atoms, 672 k-points, spin-polarised): 94 s on 16 vCPUs (Intel Xeon).", "r²SCAN single point with electric field gradients on a coarser k-mesh as a check (16 atoms, 330 k-points, spin-polarised): 1.9 min on 16 vCPUs (Intel Xeon).", "r²SCAN single point (16 atoms, 768 k-points, spin-polarised): 1.7 min on 16 vCPUs (AMD EPYC).", "Together these used 83 vCPU-minutes."]}}